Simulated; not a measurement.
{"material": "La(111) on Ta-ended TaN(10−11) (tungsten carbide structure)", "family": "metal films on ceramics with which they would react", "design": {"metal": "La(111)", "substrate": "theta-TaN(10-11):Ta"}, "interface": "La(111) on Ta-ended TaN(10−11) (tungsten carbide structure)", "metal_structure": "fcc", "model": "A clean film on a clean face, at 0 K. It is strained to a common cell with at least six of its atoms to a layer, and never to a smaller one or a multiple of that, even where the two lattices match, so it usually meets the face at many different sites. The work of adhesion is the work to part them, or twice the metal's surface energy if that is less. The contact angle follows from it by the Young–Dupré equation.", "method": "r²SCAN+rVV10 with PAW at 450 eV, in the DFT code. The learned potential PET-MAD searched for the face's reconstruction and the film's placing, and DFT relaxed the lowest that it found, with the ceramic's lower half held and the film's outer layers rigid. There is no dipole correction. Each material's crystal and surface energy, and an insulator's band edges, were calculated once beforehand, and aren't among this design's timed runs.", "check_against_measurements": {"summary": "This method failed its check. On 45 pairs that would react, changes in the work of adhesion were 1.3 J/m² from those of liquid drops, mostly read at second hand, where 0.45 was allowed and predicting none gives 0.94. Under half of the large changes had the right sign. The drops' works were divided by 0.78, for temperature. A real drop lies on the products of its reaction, while this film lies on the unreacted crystal. The angle was not scored, and the height and any barrier are unchecked.", "properties": {}}, "warnings": ["This face's ending names its highest atoms, or an ionic crystal's highest cation, which needn't make up its whole outer plane."], "caution": "Some of these results are doubtful; see the notes after them.", "work_of_adhesion_J_per_m2": 1.7, "work_to_part_J_per_m2": 2.91, "work_to_part_before_sides_relax_J_per_m2": 3.39, "work_to_part_by_PET_MAD_J_per_m2": 2.45, "given_back_as_sides_relax_J_per_m2": {"film": 0.42, "ceramic": 0.06}, "contact_angle_degrees": 0, "metal_surface_energy_J_per_m2": 0.85, "ceramic_surface_energy_mean_of_both_faces_J_per_m2": 3.71, "first_layer_above_highest_ceramic_atom_angstrom": 2.4, "first_layer_to_nearest_ceramic_atom": {"La–N": {"least_angstrom": 2.72, "mean_angstrom": 2.8, "film_atoms": 8, "film_atoms_near_the_least": 8, "near_means_within_angstrom": 0.35}, "La–Ta": {"least_angstrom": 3.08, "mean_angstrom": 3.14, "film_atoms": 8, "film_atoms_near_the_least": 8, "near_means_within_angstrom": 0.35}}, "in_the_top_angstrom_of_a_cell_of_the_bare_face": "1 Ta and 1 N", "area_angstrom2": 101.2, "film_principal_strains": [0.0378, 0.029], "angle_as_laid_between_film_shortest_in_plane_bond_and_face_shortest_repeat_degrees": 30.2, "k_mesh": [4, 2, 1], "crystals": ["TaN is indexed in P-6m2, with a = 2.930 Å, c = 2.880 Å, as DFT relaxed it. It started from the Crystallography Open Database's entry 1538016, which PET-MAD relaxed first."], "structure_relaxed_by_PET_MAD": {"cell_angstrom": [[-7.172, 2.737, 0.0], [-1.115, -13.686, 0.0], [0.0, 0.0, 30.273]], "elements": ["N", "N", "N", "N", "N", "N", "N", "N", "N", "Ta", "Ta", "Ta", "Ta", "Ta", "Ta", "Ta", "Ta", "Ta", "N", "N", "N", "N", "N", "N", "N", "N", "N", "Ta", "Ta", "Ta", "Ta", "Ta", "Ta", "Ta", "Ta", "Ta", "N", "N", "N", "N", "N", "N", "N", "N", "N", "Ta", "Ta", "Ta", "Ta", "Ta", "Ta", "Ta", "Ta", "Ta", "N", "N", "N", "N", "N", "N", "N", "N", "N", "Ta", "Ta", "Ta", "Ta", "Ta", "Ta", "Ta", "Ta", "Ta", "N", "N", "N", "N", "N", "N", "N", "N", "N", "Ta", "Ta", "Ta", "Ta", "Ta", "Ta", "Ta", "Ta", "Ta", "La", "La", "La", "La", "La", "La", "La", "La", "La", "La", "La", "La", "La", "La", "La", "La", "La", "La", "La", "La", "La", "La", "La", "La", "La", "La", "La", "La", "La", "La", "La", "La"], "positions_angstrom": [[-6.283, -8.582, 5.5], [-5.238, -5.844, 5.5], [-2.174, -8.582, 5.5], [-4.193, -3.107, 5.5], [-1.13, -5.844, 5.5], [-3.148, -0.37, 5.5], [-7.257, -0.37, 5.5], [-3.219, -11.319, 5.5], [-6.212, 2.368, 5.5], [-4.046, -9.435, 5.764], [-3.001, -6.698, 5.764], [-7.11, -6.698, 5.764], [-1.956, -3.96, 5.764], [-6.065, -3.96, 5.764], [-0.912, -1.223, 5.764], [-5.02, -1.223, 5.764], [-8.154, -9.435, 5.764], [-3.975, 1.514, 5.764], [-5.122, -10.591, 7.324], [-4.077, -7.854, 7.324], [-1.013, -10.591, 7.324], [-3.032, -5.117, 7.324], [-7.14, -5.117, 7.324], [-1.988, -2.38, 7.324], [-6.096, -2.38, 7.324], [-0.943, 0.358, 7.324], [-5.051, 0.358, 7.324], [-6.137, -8.635, 7.636], [-5.093, -5.898, 7.636], [-2.029, -8.635, 7.636], [-4.048, -3.16, 7.636], [-0.984, -5.898, 7.636], [-3.003, -0.423, 7.636], [-7.112, -0.423, 7.636], [-3.074, -11.372, 7.636], [-6.067, 2.314, 7.636], [-7.137, -9.82, 9.235], [-6.092, -7.083, 9.235], [-3.028, -9.82, 9.235], [-5.047, -4.346, 9.235], [-1.984, -7.083, 9.235], [-4.003, -1.608, 9.235], [-0.939, -4.346, 9.235], [-2.958, 1.129, 9.235], [-7.066, 1.129, 9.235], [-5.073, -10.61, 9.551], [-4.028, -7.874, 9.547], [-0.962, -10.604, 9.546], [-2.99, -5.135, 9.546], [-7.09, -5.13, 9.551], [-1.943, -2.395, 9.541], [-6.046, -2.396, 9.548], [-0.899, 0.348, 9.545], [-5.002, 0.341, 9.547], [-5.024, -9.065, 11.131], [-3.984, -6.322, 11.138], [-0.911, -9.053, 11.136], [-2.945, -3.586, 11.127], [-7.053, -3.581, 11.149], [-1.898, -0.839, 11.126], [-6.012, -0.842, 11.112], [-1.964, -11.793, 11.136], [-6.082, -11.792, 11.151], [-7.094, -9.832, 11.471], [-6.036, -7.102, 11.473], [-2.974, -9.844, 11.47], [-5.005, -4.36, 11.489], [-1.941, -7.103, 11.475], [-3.955, -1.626, 11.472], [-0.91, -4.366, 11.455], [-4.034, -12.575, 11.485], [-7.035, 1.125, 11.454], [-6.977, -8.297, 13.028], [-5.939, -5.551, 13.05], [-2.88, -8.329, 13.033], [-4.908, -2.801, 13.054], [-1.864, -5.569, 13.028], [-3.888, -0.108, 13.047], [-0.829, -2.816, 12.991], [-3.934, -11.069, 13.045], [-8.061, -11.028, 13.023], [-4.976, -9.14, 13.338], [-3.96, -6.386, 13.372], [-0.836, -9.036, 13.344], [-2.903, -3.61, 13.355], [-7.022, -3.523, 13.378], [-1.857, -0.844, 13.356], [-5.984, -0.845, 13.266], [-1.901, -11.764, 13.369], [-6.101, -11.845, 13.368], [-6.594, -8.18, 15.771], [-9.923, -5.87, 15.768], [-8.272, -10.855, 15.906], [-8.802, -13.867, 15.7], [-5.764, -5.096, 15.814], [-4.079, -11.664, 15.813], [-12.377, -12.613, 15.638], [-9.255, -2.816, 15.88], [-4.826, -6.471, 18.88], [-8.374, -5.027, 18.853], [-8.314, -8.418, 18.77], [-7.076, -12.465, 18.752], [-7.072, -16.182, 18.751], [-11.916, -7.215, 18.824], [-10.859, -11.286, 18.832], [-10.612, -14.49, 18.801], [-4.404, -4.299, 21.754], [-7.99, -2.931, 21.754], [-7.372, -6.694, 21.754], [-6.755, -10.458, 21.754], [-6.137, -14.222, 21.754], [-10.958, -5.326, 21.754], [-10.341, -9.09, 21.754], [-9.723, -12.853, 21.754], [-5.971, -8.405, 24.773], [-9.557, -7.037, 24.773], [-8.94, -10.8, 24.773], [-8.322, -14.564, 24.773], [-6.589, -4.642, 24.773], [-5.354, -12.169, 24.773], [-11.908, -13.195, 24.773], [-10.175, -3.273, 24.773]]}, "structure_relaxed_by_DFT": {"cell_angstrom": [[-7.172, 2.737, 0.0], [-1.115, -13.686, 0.0], [0.0, 0.0, 30.273]], "elements": ["N", "N", "N", "N", "N", "N", "N", "N", "N", "Ta", "Ta", "Ta", "Ta", "Ta", "Ta", "Ta", "Ta", "Ta", "N", "N", "N", "N", "N", "N", "N", "N", "N", "Ta", "Ta", "Ta", "Ta", "Ta", "Ta", "Ta", "Ta", "Ta", "N", "N", "N", "N", "N", "N", "N", "N", "N", "Ta", "Ta", "Ta", "Ta", "Ta", "Ta", "Ta", "Ta", "Ta", "N", "N", "N", "N", "N", "N", "N", "N", "N", "Ta", "Ta", "Ta", "Ta", "Ta", "Ta", "Ta", "Ta", "Ta", "N", "N", "N", "N", "N", "N", "N", "N", "N", "Ta", "Ta", "Ta", "Ta", "Ta", "Ta", "Ta", "Ta", "Ta", "La", "La", "La", "La", "La", "La", "La", "La", "La", "La", "La", "La", "La", "La", "La", "La", "La", "La", "La", "La", "La", "La", "La", "La", "La", "La", "La", "La", "La", "La", "La", "La"], "positions_angstrom": [[-6.283, -8.582, 5.5], [-5.238, -5.844, 5.5], [-2.174, -8.582, 5.5], [-4.193, -3.107, 5.5], [-1.13, -5.844, 5.5], [-3.148, -0.37, 5.5], [-7.257, -0.37, 5.5], [-3.219, -11.319, 5.5], [-6.212, 2.368, 5.5], [-4.046, -9.435, 5.764], [-3.001, -6.698, 5.764], [-7.11, -6.698, 5.764], [-1.956, -3.96, 5.764], [-6.065, -3.96, 5.764], [-0.912, -1.223, 5.764], [-5.02, -1.223, 5.764], [-8.154, -9.435, 5.764], [-3.975, 1.514, 5.764], [-5.122, -10.591, 7.324], [-4.077, -7.854, 7.324], [-1.013, -10.591, 7.324], [-3.032, -5.117, 7.324], [-7.14, -5.117, 7.324], [-1.988, -2.38, 7.324], [-6.096, -2.38, 7.324], [-0.943, 0.358, 7.324], [-5.051, 0.358, 7.324], [-6.137, -8.635, 7.636], [-5.093, -5.898, 7.636], [-2.029, -8.635, 7.636], [-4.048, -3.16, 7.636], [-0.984, -5.898, 7.636], [-3.003, -0.423, 7.636], [-7.112, -0.423, 7.636], [-3.074, -11.372, 7.636], [-6.067, 2.314, 7.636], [-7.137, -9.82, 9.235], [-6.092, -7.083, 9.235], [-3.028, -9.82, 9.235], [-5.047, -4.346, 9.235], [-1.984, -7.083, 9.235], [-4.003, -1.608, 9.235], [-0.939, -4.346, 9.235], [-2.958, 1.129, 9.235], [-7.066, 1.129, 9.235], [-5.076, -10.607, 9.548], [-4.032, -7.87, 9.55], [-0.968, -10.604, 9.55], [-2.992, -5.133, 9.55], [-7.095, -5.132, 9.551], [-1.949, -2.394, 9.546], [-6.05, -2.396, 9.548], [-0.902, 0.345, 9.546], [-5.006, 0.342, 9.547], [-5.032, -9.06, 11.135], [-3.992, -6.323, 11.144], [-0.92, -9.05, 11.144], [-2.948, -3.582, 11.138], [-7.056, -3.577, 11.134], [-1.903, -0.838, 11.14], [-6.014, -0.841, 11.118], [-1.971, -11.787, 11.137], [-6.086, -11.791, 11.128], [-7.099, -9.827, 11.458], [-6.042, -7.097, 11.476], [-2.982, -9.84, 11.472], [-5.0, -4.361, 11.482], [-1.946, -7.103, 11.469], [-3.954, -1.628, 11.479], [-0.912, -4.359, 11.45], [-4.028, -12.578, 11.476], [-7.041, 1.123, 11.444], [-6.994, -8.283, 13.033], [-5.964, -5.534, 13.051], [-2.906, -8.325, 13.046], [-4.918, -2.799, 13.044], [-1.875, -5.571, 13.03], [-3.894, -0.096, 13.051], [-0.835, -2.809, 13.018], [-3.958, -11.074, 13.033], [-8.077, -11.016, 13.025], [-5.001, -9.148, 13.341], [-3.954, -6.376, 13.369], [-0.861, -9.041, 13.36], [-2.883, -3.601, 13.362], [-7.016, -3.527, 13.318], [-1.853, -0.866, 13.361], [-6.009, -0.824, 13.286], [-1.899, -11.766, 13.349], [-6.098, -11.838, 13.304], [-6.535, -8.055, 15.846], [-10.084, -5.896, 15.798], [-8.136, -10.884, 15.741], [-8.823, -13.856, 15.822], [-5.914, -5.036, 15.764], [-4.164, -11.83, 15.737], [-12.464, -12.701, 15.64], [-9.193, -2.892, 15.761], [-5.064, -6.54, 19.001], [-8.6, -5.126, 18.989], [-8.403, -8.659, 18.901], [-7.32, -12.682, 18.956], [-7.086, -16.25, 18.927], [-11.915, -7.462, 18.982], [-10.955, -11.322, 18.894], [-10.801, -14.898, 18.938], [-4.391, -4.234, 21.897], [-7.977, -2.866, 21.897], [-7.359, -6.63, 21.897], [-6.741, -10.393, 21.897], [-6.124, -14.157, 21.897], [-10.945, -5.261, 21.897], [-10.327, -9.025, 21.897], [-9.71, -12.788, 21.897], [-5.958, -8.34, 24.917], [-9.544, -6.972, 24.917], [-8.926, -10.736, 24.917], [-8.308, -14.499, 24.917], [-6.575, -4.577, 24.917], [-5.34, -12.104, 24.917], [-11.894, -13.131, 24.917], [-10.161, -3.208, 24.917]]}, "work_of_adhesion_is_capped": "The calculated work to part is larger than the metal's own work of cohesion, so the work of adhesion is the latter. The work to part is the interface's, and a margin of under about 0.1 J/m² doesn't settle which would break first.", "notes_on_the_results": {"known_limit": "The work to part is the strained film's, while the metal's surface energy is the unstrained one. The contact angle, the cap on the work of adhesion and any interface energy therefore mix the two, and may be biased where the strain changes the film's area by over 5%, as it does in this cell. The size of that bias wasn't calculated. ", "warnings": ["The first layer's atoms have moved sideways against one another by 0.9 Å in rms, so that layer has turned or rearranged under the rest of the film, and the results are for that structure. In PET-MAD this placing takes 2.45 J/m² to part, against a median of 2.45 for all 16.", "By PET-MAD's energies of known phases, these two would react, by 0.22 eV an atom. This is their contact before any new phase has grown."]}, "run_times": ["search of a film's placings with PET-MAD (122 atoms): 83 s on 16 vCPUs (Intel Xeon).", "r²SCAN+rVV10 relaxation of a slab, 5 runs (32 to 122 atoms): 56 to 1,538 s each on 16 vCPUs (AMD EPYC, Intel Xeon)."]}